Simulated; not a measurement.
{"formula": "AgZrGe2O7", "space_group": "C2", "property": "magnetic ground state among collinear orders", "method": {"name": "r²SCAN", "program": "dft", "known_error": "On insulators without a U in our tests, it told rightly whether a magnet has a net moment or is an antiferromagnet in 124 of 135, missed measured ordered moments by 0.4 μB on average, and gave an order to 9 of 22 that really have none. Its competing phases and elements may have used one too. Put on one zero, their energies agreed within 0.13 meV per atom in nine of ten, but about one magnetic run in fifty ended in another state."}, "notes": ["The moments are spins alone, and a site's is that within a sphere whose radius is about 0.4 of its atom's shortest bond.", "A label such as O2 counts that element's sites, in the structure's order."], "caution": "Some of these results are doubtful; see the notes after them.", "structure": {"cell": {"a": 6.955, "b": 8.741, "c": 4.973, "beta": 103.91}, "sites": [["Ag", "2a", 0, 0, 0], ["Zr", "2a", 0, 0.6172, 0], ["Ge", "4c", 0.2095, 0.2888, 0.4143], ["O", "2b", 0, 0.2112, 0.5], ["O", "4c", 0.1069, 0.8035, 0.2759], ["O", "4c", 0.1654, 0.465, 0.254], ["O", "4c", 0.2466, 0.6482, 0.8181]], "relaxed_in": "r²SCAN", "starting_structure": "a calculated one from the Open Quantum Materials Database"}, "values": {"magnetic_order": "antiferromagnetic", "kind_of_order_is_decided_in_this_method": true, "net_moment_μB_per_formula_unit": 0.0, "site_moments_μB": {"Ag": [0.46, -0.46], "O2": [0.08, -0.08], "O4": [0.09, -0.09]}, "list_of_orders": [{"order": "the ground state's order (spins opposed in none of the Ag–Ag pairs at 4.97 Å and all at 5.59 Å)", "energy_meV_per_magnetic_atom": -6.7}, {"order": "spins opposed in all of the Ag–Ag pairs at 4.97 Å and none at 5.59 Å", "energy_meV_per_magnetic_atom": -5.0}, {"order": "spins opposed in all of the Ag–Ag pairs at 4.97 Å and half at 5.59 Å", "energy_meV_per_magnetic_atom": -4.2}, {"order": "spins opposed in none of the Ag–Ag pairs at 4.97 Å and half at 5.59 Å", "energy_meV_per_magnetic_atom": -3.8}, {"order": "parallel spins", "energy_meV_per_magnetic_atom": 0}]}, "ground_state": {"method": "r²SCAN", "program": "dft", "energy_above_hull_meV_per_atom": 73}, "notes_on_the_results": {"notes": ["By their coarse meshes of k-points, the list's energies can be several meV off.", "Spins are parallel out to 4.97 Å, and opposed in all of the Ag–Ag pairs at 5.59 Å and in all at 6.90 Å. The spins form alternating (010) layers, 4.4 Å apart.", "This is the lowest state found from seven collinear starts. The list's distances and energies, per Ag, are from rougher runs with fewer k-points, on the structure relaxed from parallel spins. With the full k-points, and relaxed only where that promised a gain, this state lies 6.7 meV per Ag below parallel spins. Relaxing this order promised next to no gain, so its structure is the one to which the parallel start relaxed. The list leaves out further states, from −2.2 up.", "Without a U, the gap in r²SCAN of a compound with moments on an open d shell can be several times too narrow."]}}